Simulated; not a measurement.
{"formula": "Pd14GaAl", "space_group": "P4/mmm", "property": "orbital make-up of the electronic states", "method": {"name": "r²SCAN, with Löwdin's projections of the states", "program": "our DFT code", "known_error": "In our tests on 61 crystals, our DFT code and VASP agreed within 0.05 eV on a centre and 1 point on a share nine times in ten, but another choice of orbitals often changes a share by 10 to 60% of itself, and typically moves a centre by 0.1 eV, or by 0.3 for an early metal's d and 0.7 for a metal's p."}, "notes": ["Our DFT code projects the states on free atoms' orbitals, made orthogonal by Löwdin's method, and our own script averages over energy, so counts and shares are approximate.", "A shell's centre is the mean energy of the middle 80% of its filled states, over all its element's atoms, and its marks are the means around their 10% and 90% points. Its count includes its share of the bonds, so a formally empty shell has one too.", "Energies are from the Fermi level, and states are counted down to −12 eV, or −17 for Ga 4s, Ga 4p and Al 3p. A shell may have gaps between its marks, so its centre is a mean and needn't be a level. Weight in a distant band can pull a mark far out, and the centre too.", "Densities of states are of both spins, and are converged to about 5%, except beside narrow peaks and in dips. Those at the Fermi level are averaged over about 0.1 eV, so beside a steep edge they take in its tail.", "The rest of the states lies in shells that aren't named, such as most elements' outer s, or in no orbital, as between the atoms. Most metals' empty p shells aren't projected on, so their neighbours' counts and shares take in part of that weight."], "structure": {"cell": {"a": 5.552, "c": 7.647}, "sites": [["Pd", "1a", 0, 0, 0], ["Pd", "1c", 0.5, 0.5, 0], ["Pd", "2e", 0, 0.5, 0.5], ["Pd", "2f", 0, 0.5, 0], ["Pd", "8r", 0.2506, 0.2506, 0.2582], ["Ga", "1b", 0, 0, 0.5], ["Al", "1d", 0.5, 0.5, 0.5]], "relaxed_in": "r²SCAN", "starting_structure": "a calculated one from the Alexandria database"}, "values": {"filled_shells": {"Pd 4d": {"electrons_per_atom": 9.3, "centre_eV": -2.63, "lower_mark_eV": -4.7, "upper_mark_eV": -0.6}, "Ga 4s": {"electrons_per_atom": 1.1, "centre_eV": -7.0, "lower_mark_eV": -8.5, "upper_mark_eV": -1.6}, "Ga 4p": {"electrons_per_atom": 2.0, "centre_eV": -3.99, "lower_mark_eV": -5.7, "upper_mark_eV": -1.3}, "Al 3p": {"electrons_per_atom": 1.9, "centre_eV": -3.98, "lower_mark_eV": -5.7, "upper_mark_eV": -1.3}}, "states_at_the_fermi_level_per_eV_per_atom": 0.98, "mean_states_per_eV_per_atom_in_ranges_from_the_fermi_level": {"−1.5 to 0 eV": 1.59, "−0.3 to 0 eV": 1.34, "0 to 0.3 eV": 0.69, "0 to 1.5 eV": 0.39}, "shares_at_the_fermi_level_percent": {"Pd 4d": 91, "Ga 4p": 1, "Al 3p": 1, "the rest": 6}, "states_at_the_fermi_level_per_eV_per_atom_of_its_element": {"Pd 4d": 1.02, "Ga 4s": 0.059, "Ga 4p": 0.2, "Al 3p": 0.18}}, "ground_state": {"method": "r²SCAN", "program": "our DFT code", "energy_above_hull_meV_per_atom": 16, "magnetic_order": "none"}, "notes_on_the_results": {"notes": ["Within 1.5 eV of the Fermi level the density of states, per eV and atom and averaged over about 0.1 eV, is highest (2.10) at the lower end of that range. Within 1.5 eV of the Fermi level it is lowest (0.23) at the upper end of that range."]}, "run_times": {"this_property": ["Our DFT code, r²SCAN single point with density of states (16 atoms, 245 k-points, 1,296-point k-mesh for the density of states): 62 s on 16 vCPUs (Intel Xeon)."]}}